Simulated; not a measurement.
{"formula": "C4H22Cl3NdO10", "space_group": "P-1", "property": "Bader charges", "method": {"name": "r²SCAN+rVV10, with Bader's analysis of the density", "program": "our DFT code", "known_error": "In our tests on ten compounds of lanthanides with 4f in the core, our DFT code's charge on the lanthanide was 0.03 to 0.08 e higher than VASP's, and no other element's differed by more."}, "notes": ["Sites are numbered by element in the order of the structure's list, and are given only where an element's atoms differ by 0.05 e or more.", "A Bader charge is not an oxidation state: in a salt it's usually smaller, and in an alloy it also counts how the atoms share the space.", "Our own script averages the atoms' charges, and gives any maximum of the density on a bond between two like atoms of a non-metal or metalloid to those atoms.", "The remaining notes are on the crystal's structure and ground state.", "Nd is calculated as trivalent, with its 4f electrons held in the core, so their moment and levels are left out. Its PAW file is pslibrary's, regenerated with an added f projector that was set by agreement with VASP.", "The gap in r²SCAN+rVV10 is usually too narrow, but the 4f levels that are left out, above all Pr's and Tb's, can really lie inside a wide gap, and make the real one narrower still."], "structure": {"cell": {"a": 7.385, "b": 10.056, "c": 10.212, "alpha": 85.46, "beta": 85.24, "gamma": 79.17}, "sites": [["Nd", "2i", 0.2351, 0.2423, 0.2548], ["H", "2i", 0.0229, 0.2578, 0.5333], ["H", "2i", 0.0699, 0.4297, 0.6291], ["H", "2i", 0.0874, 0.5368, 0.8483], ["H", "2i", 0.0762, 0.7997, 0.2547], ["H", "2i", 0.1313, 0.7783, 0.8607], ["H", "2i", 0.095, 0.5189, 0.119], ["H", "2i", 0.1186, 0.1404, 0.6834], ["H", "2i", 0.1049, 0.9787, 0.3781], ["H", "2i", 0.0959, 0.2318, 0.9816], ["H", "2i", 0.1287, -0.0001, 0.069], ["H", "2i", 0.1848, 0.8125, 0.7123], ["H", "2i", 0.2178, 0.0234, 0.9034], ["H", "2i", 0.274, 0.5828, 0.4964], ["H", "2i", 0.263, 0.995, 0.4632], ["H", "2i", 0.3756, 0.4094, 0.5264], ["H", "2i", 0.3951, 0.5028, 0.2982], ["H", "2i", 0.3577, 0.2466, 0.7301], ["H", "2i", 0.4148, 0.1663, 0.6036], ["H", "2i", 0.4347, 0.8707, 0.0589], ["H", "2i", 0.4864, 1.0348, 0.7719], ["H", "2i", 0.4337, 0.3531, 0.0078], ["H", "2i", 0.4709, 0.5941, 0.881], ["C", "2i", 0.0802, 0.4449, 0.5216], ["C", "2i", 0.2327, 0.043, 0.0054], ["C", "2i", 0.2673, 0.4788, 0.4759], ["C", "2i", 0.4224, 0.981, 0.048], ["O", "2i", 0.0131, 0.844, 0.333], ["O", "2i", 0.0466, 0.4347, 0.1409], ["O", "2i", 0.0677, 0.3214, 0.4642], ["O", "2i", 0.0794, 0.8099, 0.7762], ["O", "2i", 0.1701, 0.0468, 0.4077], ["O", "2i", 0.2114, 0.1857, 0.0206], ["O", "2i", 0.2913, 0.4616, 0.3374], ["O", "2i", 0.3536, 0.1602, 0.6924], ["O", "2i", 0.4338, 0.0336, 0.1727], ["O", "2i", 0.4515, 0.3414, 0.102], ["Cl", "2i", 0.1637, 0.7116, 0.0767], ["Cl", "2i", 0.3664, 0.4345, 0.8038], ["Cl", "2i", 0.4413, 0.8304, 0.5879]], "relaxed_in": "r²SCAN+rVV10", "starting_structure": "a measured one from the Crystallography Open Database"}, "values": {"mean_charges_e": {"Nd": 2.36, "H": 0.47, "C": 0.48, "O": -1.24, "Cl": -0.74}, "charges_of_unlike_sites_e": {"H1": 0.65, "H2": 0.07, "H3": 0.62, "H4": 0.61, "H5": 0.61, "H6": 0.62, "H7": 0.63, "H8": 0.65, "H9": 0.61, "H10": 0.05, "H11": 0.62, "H12": 0.04, "H13": 0.06, "H14": 0.61, "H15": 0.04, "H16": 0.62, "H17": 0.61, "H18": 0.61, "H19": 0.07, "H20": 0.65, "H21": 0.62, "H22": 0.62, "O1": -1.25, "O2": -1.26, "O3": -1.22, "O4": -1.25, "O5": -1.27, "O6": -1.19, "O7": -1.19, "O8": -1.24, "O9": -1.23, "O10": -1.26}, "mean_basin_volumes_Å3": {"Nd": 15.8, "H": 3.1, "C": 6.7, "O": 16.0, "Cl": 32.1}}, "ground_state": {"method": "r²SCAN+rVV10", "program": "our DFT code", "energy_above_hull_meV_per_atom": 67, "magnetic_order_without_4f_moments": "none"}, "run_times": {"this_property": ["Our DFT code, r²SCAN+rVV10 single point with Bader charges (80 atoms, 60 k-points): 62 s on 16 vCPUs (AMD EPYC)."]}}